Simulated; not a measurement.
{"formula": "HfVF6", "space_group": "C2/m", "property": "magnetic ordering temperature, exchange couplings and magnons", "method": {"name": "r²SCAN+U (U = 1 eV on V) fit to collinear orders' energies, with a classical Monte Carlo", "program": "The DFT code and UppASD 6.0.2", "known_error": "On oxides and fluorides with a U it was mostly too low, and came within a quarter of the measured ordering temperature for 7 of 9 in our first test but only 1 of 11 in a second, where it gave 0.1 to 2 times the measured one, and it was far too high for a ferromagnetic iodide."}, "notes": ["These values belong to the calculated collinear order, which may well not be the real one, and another order would have others.", "The couplings are from the energies of collinear orders, with the relaxed crystal held. 18 runs were made, in cells of up to 32 atoms. The k-meshes have 16 to 36 points.", "The model leaves out anisotropy, which can hold a collinear order against a small gain.", "The Curie–Weiss temperature is much rougher than an ordering temperature, and can have the wrong sign where couplings compete.", "A coupling's neighbours are the number of such pairs that an atom of its first site has, on average.", "With the same couplings, quantum spins S would have mean-field and Curie–Weiss temperatures (S + 1)/S times as large as these classical ones.", "With a U the couplings and magnons may still be too strong. Classical spins order too low, which can hide that in the temperature.", "The values leave out spin–orbit coupling.", "The remaining notes are on the crystal's structure and ground state.", "In our tests on five chlorides and bromides, the gap in r²SCAN with a U was up to 1.5 eV too narrow. We have tested no fluoride, whose gap may be several eV too narrow.", "r²SCAN+U can choose the wrong magnetic order, or give one to a crystal that really has none."], "caution": "Some of these results are doubtful; see the notes after them.", "values": {"neel_temperature_K": null, "mean_field_temperature_K": null, "curie_weiss_temperature_K": -11, "model_keeps_the_order": false, "magnon_bandwidth_meV": null, "mean_spins_with_what_they_induce_μB": {"V": 3.0}, "chief_couplings": [{"pair": "V–V", "distance_Å": 5.69, "neighbours": 2, "spins": "opposed", "J_meV": -0.23}, {"pair": "V–V", "distance_Å": 5.71, "neighbours": 4, "spins": "half opposed", "J_meV": -0.19}, {"pair": "V–V", "distance_Å": 5.71, "neighbours": 4, "spins": "half opposed", "J_meV": -0.18}, {"pair": "V–V", "distance_Å": 5.76, "neighbours": 2, "spins": "opposed", "J_meV": -0.26}, {"pair": "V–V", "distance_Å": 8.05, "neighbours": 2, "spins": "parallel", "J_meV": -0.06}, {"pair": "V–V", "distance_Å": 8.09, "neighbours": 4, "spins": "parallel", "J_meV": -0.07}]}, "structure": {"cell": {"a": 9.853, "b": 5.761, "c": 5.687, "beta": 125.25}, "sites": [["Hf", "2a", 0, 0, 0], ["V", "2d", 0, 0.5, 0.5], ["F", "4i", 0.2454, 0, 0.1891], ["F", "8j", 0.0281, 0.2454, 0.2737]], "relaxed_in": "r²SCAN+U (U = 1 eV on V)", "starting_structure": "a calculated one from the Alexandria database"}, "ground_state": {"method": "r²SCAN+U", "program": "dft", "energy_above_hull_meV_per_atom": 0, "magnetic_order": "antiferromagnetic"}, "notes_on_the_results": {"notes": ["They are fitted to E = −Σ J e·e over pairs of unit vectors, so a positive J favours parallel spins. There are 6 couplings, out to 8.1 Å, which take in those of longer bonds. The fit misses the energies by 0.00 meV per spin, where those energies span 1.8 meV per spin. One of the orders lies 0.12 meV per spin below the calculated order.", "All of one atom's couplings add up to: V +0.60 meV. In such a sum each counts as positive where it favours this order. In the model, parallel spins lie 1.7 meV per spin above this order, with the structure held.", "Cooled in UppASD, the model ends in another collinear order, 0.12 meV per spin below this order. That gain is 28.2% of the cooled state's energy. In that state the V–V pairs at 5.71 Å that are opposed in this order have a mean cosine of 0.00, and the V–V pairs at 5.71 Å that are parallel in this order have a mean cosine of 0.00.", "In a classical Monte Carlo (UppASD) the cooled state orders at 1.6 K, against 3.2 K in mean field. Since that state isn't the collinear order that was calculated, neither of its temperatures is given as a value."]}, "run_times": {"this_property": ["r²SCAN+U single point, 10 runs (spin-polarised): from 8 s (16 atoms, 36 k-points) to 15 s (32 atoms, 16 k-points) on 16 vCPUs (AMD EPYC), summing to 1.9 min.", "r²SCAN+U single point, 8 runs (16 atoms, spin-polarised): from 16 s to 25 s (both of those: 32 k-points) on 4 vCPUs (AMD EPYC), summing to 2.7 min.", "UppASD, classical Heisenberg Monte Carlo temperature scan with the model's ground state (2 spins and 18 couplings per cell, supercells of some thousands of spins): 37 s on 16 vCPUs (Intel Xeon).", "Together these used 51 vCPU-minutes."]}}